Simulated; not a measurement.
{"formula": "CsLiHfF6", "space_group": "P-31c", "property": "relaxed structure and formation energy", "method": {"name": "r²SCAN", "program": "dft", "known_error": "On oxides and halides in our tests, it missed measured formation enthalpies by 0.07 eV per atom and volumes by 1% on average. Its competing phases and elements may have used any of our builds. Put on one zero, their energies agreed within 0.13 meV per atom in nine of ten, but about one magnetic run in fifty ended in another state."}, "notes": ["A learned potential took the relaxation's first steps, and DFT finished it. No distortion of lower symmetry was looked for, except any that an order of spins or orbitals brings, so the crystal may be unstable against one.", "The values with spin–orbit coupling rest on a further run, with no atom moved. All the others leave it out.", "The hull is built from a list of measured and predicted phases of these elements, in the same method. Most of those were relaxed by a learned potential and then loosely by DFT, which in a few left the potential's cell as it was.", "In our tests the cohesive energies of 22 transition metals missed by 0.4 eV per atom on average, and a compound carries its elements' errors in proportion.", "The formation energy is relative to bcc Cs, bcc Li, hcp Hf and F₂ molecules.", "Our list of phases has no other structure of this formula, so none was compared.", "The gap of a halide in r²SCAN is typically 25 to 35% too narrow, by our tests."], "structure": {"cell": {"a": 5.429, "c": 13.047}, "sites": [["Cs", "2b", 0, 0, 0], ["Li", "2c", "1/3", "2/3", 0.25], ["Hf", "2d", "2/3", "1/3", 0.25], ["F", "12i", 0.0061, 0.3936, 0.6628]], "relaxed_in": "r²SCAN", "before_relaxation": {"source": "a calculated one from the Alexandria database", "space_group": "P-31c", "cell": {"a": 5.54, "c": 12.937}, "sites": [["Cs", "2b", 0, 0, 0], ["Li", "2c", "1/3", "2/3", 0.25], ["Hf", "2d", "2/3", "1/3", 0.25], ["F", "12i", 0.0113, 0.3986, 0.6614]]}}, "values": {"formation_energy_eV_per_atom": -3.683, "energy_above_hull_meV_per_atom": 33, "cohesive_energy_eV_per_atom": 5.23, "band_gap_eV": 7.92, "gap_is_direct": true, "least_direct_gap_eV": 7.92, "density_g_per_cm3": 4.31, "volume_Å3_per_atom": 18.5, "magnetic_order": "none", "formation_energy_with_spin_orbit_eV_per_atom": -3.681, "band_gap_with_spin_orbit_eV": 7.89, "least_direct_gap_with_spin_orbit_eV": 7.89, "dimensions_of_bonding": 3, "is_polar": false, "nearest_neighbours_Å": {"Hf–F": 2.0, "Li–F": 2.05, "Cs–F": 3.0}, "neighbours": {"Cs": "6 F at 3.00 Å [CsF₆ octahedron, angles 75 to 105°]", "Li": "6 F at 2.05 Å [LiF₆ octahedron, angles 78 to 100°]", "Hf": "6 F at 2.00 Å [HfF₆ octahedron, angles 80 to 100°]", "F": "1 Hf at 2.00 Å, 1 Li at 2.05 Å and 1 Cs at 3.00 Å"}, "shortest_distances_of_other_pairs_Å": {"Li–Hf": 3.13}, "lowest_mixture_of_other_formulas": [{"formula": "CsHfF5", "space_group": "Cmce", "share_of_atoms": 0.389, "formation_energy_eV_per_atom": -3.868, "structure_is_by_analogy": true}, {"formula": "Li4HfF8", "space_group": "Pnma", "share_of_atoms": 0.361, "formation_energy_eV_per_atom": -3.551, "structure_is_by_analogy": true}, {"formula": "Cs2HfF6", "space_group": "P-3m1", "share_of_atoms": 0.25, "formation_energy_eV_per_atom": -3.718, "structure_is_from": "the Materials Project"}], "energy_above_that_mixture_meV_per_atom": 33}, "notes_on_the_results": {"notes": ["Through its 6 F, Li shares edges with 3 Hf. Through its 6 F, Hf shares edges with 3 Li. That count leaves out Cs.", "No moments survive from a start with parallel spins.", "The band gap is direct, at Γ."]}, "run_times": {"relaxation_and_ground_state": ["The learned potential PET-MAD, first guess at the structure, which DFT may not use (18 atoms): 12 s on 4 vCPUs (Intel Xeon).", "r²SCAN single point, 3 runs (18 atoms): from 16 s (32 k-points) to 28 s (147 k-points) on 4 vCPUs (Intel Xeon), summing to 69 s.", "r²SCAN relaxation (18 atoms, 48 k-points, 6 steps): 10 s on 16 vCPUs (Intel Xeon).", "r²SCAN single point with band energies (18 atoms, 48 k-points, bands at 35 k-points): 8 s on 16 vCPUs (Intel Xeon).", "r²SCAN single point with band energies (18 atoms, 48 k-points, bands at 3 k-points): 15 s on 4 vCPUs (Intel Xeon).", "r²SCAN+SOC single point with band energies (18 atoms, 32 k-points, bands at 7 k-points): 11 s on 16 vCPUs (Intel Xeon).", "Together these used 14 vCPU-minutes."]}}